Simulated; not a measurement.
{"formula": "BaZrN2", "space_group": "P4/nmm", "property": "elastic stiffness", "method": {"name": "r²SCAN, from the stresses under strains of about 1% with the atoms relaxed, at 0 K", "program": "dft", "known_error": "In our tests of r²SCAN on semiconductors and insulators without moments, the bulk modulus was typically 6% from the measured one (167 crystals), and the shear modulus 4%, mostly too high (57)."}, "notes": ["The constants are the independent ones, in Voigt's notation, with x along a and y in the plane of a and b.", "The first three moduli are a polycrystal's, as Hill's means of Reuss's and Voigt's bounds, and they give the sound speeds and the Debye temperature. The hydrostatic bulk modulus is a single crystal's, in the limit of zero pressure. The minimum conductivity is Cahill's estimate of what vibrations alone would carry in the same solid fully disordered, at high temperature, and isn't the crystal's.", "An elastically stable crystal can still have unstable vibrations.", "The remaining notes are on the crystal's structure and ground state.", "The gap in r²SCAN is typically 20 to 30% too narrow, by our tests."], "caution": "The crystal's structure or ground state is in some doubt; see the notes after the results.", "values": {"bulk_modulus_GPa": 108, "shear_modulus_GPa": 42.6, "young_modulus_GPa": 113, "poisson_ratio": 0.33, "elastically_stable": true, "elastic_constants_GPa": {"C11": 162, "C12": 118, "C13": 72.9, "C33": 137, "C44": 36.1, "C66": 102}, "density_g_per_cm3": 5.83, "hydrostatic_bulk_modulus_GPa": 106, "bulk_modulus_bounds_GPa": [106, 110], "shear_modulus_bounds_GPa": [37.2, 48.0], "universal_anisotropy_index": 1.5, "bulk_over_shear_modulus": 2.53, "young_moduli_along_x_y_z_GPa": [72.1, 72.1, 99.1], "linear_compressibilities_along_x_y_z_per_TPa": [2.32, 2.32, 4.82], "longitudinal_sound_speed_km_per_s": 5.31, "transverse_sound_speed_km_per_s": 2.7, "mean_sound_speed_km_per_s": 3.03, "debye_temperature_K": 342, "minimum_lattice_thermal_conductivity_W_per_m_K": 0.86}, "structure": {"origin_choice": 2, "cell": {"a": 4.17, "c": 8.401}, "sites": [["Ba", "2c", 0.25, 0.25, 0.3481], ["Zr", "2c", 0.25, 0.25, 0.9124], ["N", "2a", 0.75, 0.25, 0], ["N", "2c", 0.25, 0.25, 0.6754]], "relaxed_in": "r²SCAN", "starting_structure": "a calculated one from the Materials Project"}, "ground_state": {"method": "r²SCAN", "program": "dft", "energy_above_hull_meV_per_atom": 0, "magnetic_order": "none"}, "notes_on_the_results": {"notes": ["The remaining notes are on the crystal's structure and ground state.", "Learned potentials relaxed some other structures of this formula and put them higher, and DFT didn't calculate them, so one may still be lower."]}, "run_times": {"this_property": ["r²SCAN relaxation in a fixed cell for the elastic constants, 2 runs (8 atoms, 128 k-points, 6 steps): 15 to 32 s each on 16 vCPUs.", "r²SCAN relaxation in a fixed cell for the elastic constants, 3 runs (8 atoms, 128 k-points): from 12 s (3 steps) to 33 s (6 steps) on 4 vCPUs (AMD EPYC), summing to 73 s.", "Together these used 17 vCPU-minutes."]}}